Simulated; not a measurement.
{"formula": "CsMgBr3", "space_group": "P6_3/mmc", "property": "band gap", "method": {"name": "HSE06, without phonons or spin–orbit coupling, but for the values that name the coupling", "program": "dft", "known_error": "In our tests on ten ionic halides to which it gave 4 to 6 eV, HSE06 was 1.1 to 2.6 eV narrower than the measured band gap."}, "caution": "The crystal's structure or ground state is in some doubt; see the notes after the results.", "structure": {"cell": {"a": 7.551, "c": 6.447}, "sites": [["Cs", "2c", "1/3", "2/3", 0.25], ["Mg", "2a", 0, 0, 0], ["Br", "6h", 0.8379, 0.6758, 0.25]], "relaxed_in": "r²SCAN+rVV10", "starting_structure": "a calculated one from the Materials Project"}, "values": {"band_gap_eV": 5.47, "gap_type": "direct", "valence_top_at": "Γ", "conduction_bottom_at": "Γ", "least_direct_gap_eV": 5.47, "band_gap_with_spin_orbit_eV": 5.45}, "ground_state": {"method": "r²SCAN+rVV10", "program": "dft", "energy_above_hull_meV_per_atom": 0, "band_gap_eV": 4.96, "magnetic_order": "none"}, "notes_on_the_results": {"notes": ["The gap with spin–orbit coupling is HSE06's, less the 0.02 eV that the coupling takes from the gap in r²SCAN on this structure.", "The remaining notes are on the crystal's structure and ground state.", "Learned potentials relaxed some other structures of this formula and put them higher, and DFT didn't calculate them, so one may still be lower."]}, "run_times": {"this_property": ["HSE06 single point with band energies (10 atoms, 3×3×3 k-mesh, bands at 4 k-points): 17 s on 16 vCPUs (AMD EPYC).", "r²SCAN single point, 2 runs (10 atoms): 9 s (36 k-points) and 11 s (150 k-points) on 4 vCPUs (AMD EPYC).", "r²SCAN single point with band energies, 2 runs (10 atoms, 36 k-points): 7 s (bands at 3 k-points) and 13 s (bands at 40 k-points) on 4 vCPUs (AMD EPYC).", "r²SCAN+SOC single point with band energies (10 atoms, 36 k-points, with a search for the band edges over many further k-points): 10 s on 16 vCPUs (AMD EPYC).", "Together these used 9.9 vCPU-minutes.", "Of these, the runs added for a study of the band edges with spin–orbit coupling (methods run: r²SCAN, r²SCAN+SOC) used 5.3 vCPU-minutes.", "A calculation may also rest on runs that weren't added for it."]}}